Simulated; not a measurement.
{"formula": "Zr2N", "space_group": "R-3m", "property": "relaxed structure and formation energy", "method": {"name": "r²SCAN", "program": "dft", "known_error": "On compounds other than oxides and halides in our tests, it missed measured formation enthalpies by 0.06 eV per atom and volumes by 1.6% on average. Its competing phases and elements may have used any of our builds. Put on one zero, their energies agreed within 0.13 meV per atom in nine of ten, but about one magnetic run in fifty ended in another state."}, "notes": ["A learned potential took the relaxation's first steps, and DFT finished it. No distortion of lower symmetry was looked for, except any that an order of spins or orbitals brings, so the crystal may be unstable against one.", "The hull is built from a list of measured and predicted phases of these elements, in the same method. Most of those were relaxed by a learned potential and then loosely by DFT, which in a few left the potential's cell as it was.", "In our tests the cohesive energies of 22 transition metals missed by 0.4 eV per atom on average, and a compound carries its elements' errors in proportion.", "The states at the Fermi level are averaged over about 0.1 eV.", "The formation energy is relative to ω-Zr (lower in r²SCAN than its usual form) and N₂ molecules."], "caution": "Some of these results are doubtful; see the notes after them.", "values": {"formation_energy_eV_per_atom": -1.304, "energy_above_hull_meV_per_atom": 76, "cohesive_energy_eV_per_atom": 6.69, "band_gap_eV": 0.0, "states_at_fermi_level_per_eV_per_atom": 0.34, "unenhanced_sommerfeld_coefficient_mJ_per_K2_per_mol_of_atoms": 0.8, "density_g_per_cm3": 6.63, "volume_Å3_per_atom": 16.4, "magnetic_order": "antiferromagnetic", "kind_of_order_is_decided_in_this_method": true, "net_moment_μB_per_formula_unit": 0.0, "dimensions_of_bonding": 3, "is_polar": false, "nearest_neighbours_Å": {"Zr–N": 2.26}, "neighbours": {"Zr": "3 N at 2.26 Å and 12 Zr (3 at 3.12, 6 at 3.28 and 3 at 3.38 Å)", "N": "6 Zr at 2.26 Å [NZr₆ octahedron]"}, "lowest_mixture_of_other_formulas": [{"formula": "Zr5N2", "space_group": "C2/c", "share_of_atoms": 0.667, "formation_energy_eV_per_atom": -1.166, "structure_is_from": "Alexandria"}, {"formula": "Zr4N3", "space_group": "C2/m", "share_of_atoms": 0.333, "formation_energy_eV_per_atom": -1.706, "structure_is_from": "OQMD"}], "energy_above_that_mixture_meV_per_atom": 42}, "structure": {"cell": {"a": 3.28, "c": 15.842}, "sites": [["Zr", "6c", 0, 0, 0.2549], ["N", "3a", 0, 0, 0]], "relaxed_in": "r²SCAN", "before_relaxation": {"source": "a calculated one from the Alexandria database", "space_group": "R-3m", "cell": {"a": 3.297, "c": 15.831}, "sites": [["Zr", "6c", 0, 0, 0.2547], ["N", "3a", 0, 0, 0]]}}, "notes_on_the_results": {"notes": ["Through its 3 N, Zr shares edges with 3 Zr, and corners with 9 Zr (Zr–N–Zr 93 to 180°).", "The crystal lies 76 meV per atom above another structure of this formula, one from the Materials Project in space group P4_2/mnm. That structure has a formation energy of −1.380 eV per atom and 16.1 Å³ per atom, and is listed with 6 atoms in its primitive cell. On its own mesh of k-points, that structure's gap is zero in r²SCAN.", "Only some starts reach its moments, and DFT often gives such a metal moments that the real one lacks, so this one's may not be real."]}, "run_times": {"relaxation_and_ground_state": ["The learned potential PET-MAD, first guess at the structure, which DFT may not use (3 atoms): 17 s on 4 vCPUs (AMD EPYC).", "r²SCAN single point, 10 runs: from 4 s (3 atoms, 864 k-points, light settings) to 10 s (6 atoms, 432 k-points, spin-polarised, light settings) on 4 vCPUs (AMD EPYC), summing to 70 s.", "r²SCAN single point (6 atoms, 2,000 k-points, spin-polarised): 13 s on 16 vCPUs (Intel Xeon).", "r²SCAN relaxation (3 atoms, 864 k-points, spin-polarised, 6 steps): 13 s on 4 vCPUs (AMD EPYC).", "r²SCAN relaxation, 2 runs: 8 s (3 atoms, 4,000 k-points, 5 steps) and 8 s (6 atoms, 432 k-points, spin-polarised, 4 steps) on 16 vCPUs (AMD EPYC).", "r²SCAN single point with band energies (6 atoms, 2,000 k-points, bands at 208 k-points, spin-polarised): 13 s on 16 vCPUs (AMD EPYC).", "Together these used 18 vCPU-minutes."]}}